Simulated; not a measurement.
{"formula": "SrCaAu2Bi2", "space_group": "P-3m1", "property": "band gap", "method": {"name": "HSE06, without phonons or spin–orbit coupling, but for the values that name the coupling", "program": "dft", "known_error": "In our tests HSE06 closed several narrow gaps, of up to 0.3 eV, and an optical one of 0.75 eV. A zero can also be false where the real crystal has a lower symmetry."}, "values": {"band_gap_eV": 0.0, "band_gap_with_spin_orbit_eV": 0.0}, "structure": {"cell": {"a": 4.792, "c": 8.389}, "sites": [["Sr", "1a", 0, 0, 0], ["Ca", "1b", 0, 0, 0.5], ["Au", "2d", "1/3", "2/3", 0.2889], ["Bi", "2d", "1/3", "2/3", 0.7516]], "relaxed_in": "r²SCAN+rVV10", "starting_structure": "a calculated one from the Open Quantum Materials Database"}, "ground_state": {"method": "r²SCAN+rVV10", "program": "dft", "energy_above_hull_meV_per_atom": 36, "band_gap_eV": 0.0, "band_gap_with_spin_orbit_eV": 0.0, "magnetic_order": "none"}, "notes_on_the_results": {"notes": ["The valence and conduction bands overlap, by at least 0.42 eV.", "When HSE06 is made self-consistent with spin–orbit coupling, any gap is still under 0.05 eV.", "The remaining notes are on the crystal's structure and ground state.", "The crystal's relaxation began in space group P3m1 with 6 atoms in the primitive cell, and ended within 0.03 Å of the higher symmetry of space group P-3m1.", "Started from a learned potential's guess instead, DFT relaxes the crystal into another form, with space group P3m1 and 27.25 Å³ per atom, which is 10 meV per atom lower, and which the energy above the hull doesn't count.", "Spin–orbit coupling takes the ground state's density of states at the Fermi level from 0.06 to 0.04 per eV per atom."]}, "run_times": {"this_property": ["HSE06 single point with band energies (6 atoms, 144 k-points, bands at 4 k-points): 43 s on 16 vCPUs (AMD EPYC).", "HSE06+SOC single point with band energies, 2 runs (6 atoms, 144 k-points): 8.7 min (bands at 2 k-points) and 8.7 min (bands at 4 k-points) on 16 vCPUs.", "Together these used 4.8 vCPU-hours."]}}